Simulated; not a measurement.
{"formula": "Cu3GaAl2Se6", "space_group": "C2", "property": "second-order optical susceptibility", "method": {"name": "r²SCAN perturbation theory to third order, for the electrons at low frequency with the ions held", "program": "The DFT code, with our own scripts for the figures over directions", "known_error": "In our tests on CdTe, ZnGeP₂, GaAs and ZnO, whose gaps in r²SCAN are under 1.5 eV, the largest entries were 1.2, 1.2, 1.35 and 3.2 times those measured with infrared light (ZnO's by Zu et al., arXiv:2304.14532), and a smaller entry was far rougher."}, "notes": ["The response has local fields but no excitons, and keeps r²SCAN's own gap, which is about 1.1 eV on its k-mesh, though a mesh can miss the band edges.", "d is half of χ⁽²⁾, in Voigt's notation with x along a, y along b and z normal to both. Symmetry, and Kleinman's at low frequency, gives the entries that aren't listed, and all change sign in the inverted crystal.", "A powder's d is Kurtz and Perry's root mean square over orientations, which ignores phase matching. The largest d is a size, without its sign.", "Copper's filled 3d levels lie too high in r²SCAN, which often makes the gap far too narrow, so the electrons' response may be several times too large.", "The remaining notes are on the crystal's structure and ground state.", "r²SCAN puts Cu's and Ag's filled d levels too high, so such a compound's gap is typically 0.6 to 1.1 eV too narrow, and can close."], "structure": {"cell": {"a": 7.919, "b": 11.061, "c": 12.521, "beta": 108.43}, "sites": [["Cu", "2a", 0, 0, 0], ["Cu", "2b", 0, 0.2517, 0.5], ["Cu", "4c", 0.1665, 0.5008, 0.3336], ["Cu", "4c", 0.1666, 0.75, 0.8328], ["Ga", "4c", 0.1668, 0.2505, 0.8337], ["Al", "2a", 0, 0.5005, 0], ["Al", "2b", 0, 0.7507, 0.5], ["Al", "4c", 0.1669, 1.0006, 0.3334], ["Se", "4c", 0.0822, 0.6245, 0.1665], ["Se", "4c", 0.0814, 0.8758, 0.6656], ["Se", "4c", 0.0834, 0.3765, 0.6662], ["Se", "4c", 0.0845, 0.1244, 0.1669], ["Se", "4c", 0.25, 0.3762, 0.0013], ["Se", "4c", 0.2495, 0.626, 0.5011]], "relaxed_in": "r²SCAN", "starting_structure": "a guess, made by putting other elements into another crystal's structure, and relaxing or resizing it with learned potentials"}, "values": {"powder_d_pm_per_V": 14.8, "largest_d_with_pump_and_harmonic_polarised_alike_pm_per_V": 21.4, "light_polarised_for_that_d": "at θ = 85° from z and φ = 36° from x", "d_pm_per_V": {"d16": -17.9, "d23": 16.3, "d14": -3.51, "d22": -1.46}, "refractive_indices_for_light_polarised": {"at θ = 1° from z and φ = 180° from x": 2.772, "along b": 2.773, "at θ = 89° from z and φ = 0° from x": 2.779}, "miller_ratio_pm_per_V": 0.049}, "ground_state": {"method": "r²SCAN", "program": "dft", "energy_above_hull_meV_per_atom": 1, "magnetic_order": "none"}, "notes_on_the_results": {"notes": ["Miller's ratio is the powder's d over the cube of the mean linear susceptibility. The run bounds its own numerical error at 0.01 pm/V in an entry of d."]}, "run_times": {"this_property": ["r²SCAN DFPT Raman tensors and χ⁽²⁾ with their ground state (24 atoms, 32 k-points, 196-point k-mesh for the density and further k-points of its own for the field's response): 82 min on 16 vCPUs (Intel Xeon)."]}}